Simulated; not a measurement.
{"formula": "Ca8P5H", "space_group": "I-4", "property": "spin–orbit splittings at the band edges", "method": {"name": "r²SCAN with spin–orbit coupling", "program": "dft", "known_error": "In our tests on 11 semiconductors with no atom heavier than tellurium, r²SCAN's split-off energies were typically 5% under the measured ones (in Carrier and Wei, arXiv:cond-mat/0403409), while its gaps are usually too narrow, and its spin splittings have had only one test against measurement (Sakano et al., arXiv:1205.3005)."}, "notes": ["The bands, and so the gap, were made self-consistent with spin–orbit coupling, with no atom moved.", "Coordinates of k are in the reciprocal axes of the conventional cell.", "The remaining notes are on the crystal's structure and ground state.", "The gap in r²SCAN is typically 20 to 30% too narrow, by our tests."], "structure": {"cell": {"a": 8.661, "c": 8.74}, "sites": [["Ca", "8g", 0.0661, 0.179, 0.304], ["Ca", "8g", 0.0732, 0.3105, 0.9277], ["P", "2a", 0, 0, 0], ["P", "8g", 0.1336, 0.2497, 0.6169], ["H", "2c", 0, 0.5, 0.25]], "relaxed_in": "r²SCAN", "starting_structure": "a calculated one from the Alexandria database"}, "values": {"r²SCAN_gap_without_the_coupling_eV": 1.79, "r²SCAN_gap_with_the_coupling_eV": 1.78, "valence_top_at": "Γ", "conduction_bottom_at": "zone-boundary point k = (0.5, 0.5, 0)", "valence_spin_splitting_meV": 0, "valence_spin_splitting_coefficient_α_eV_Å": "under 0.05", "conduction_spin_splitting_meV": 0, "conduction_spin_splitting_coefficient_α_eV_Å": "under 0.05"}, "ground_state": {"method": "r²SCAN", "program": "dft", "energy_above_hull_meV_per_atom": 47, "magnetic_order": "none"}, "notes_on_the_results": {"notes": ["Without the coupling, neither edge is a threefold level that lies clear of the other bands, so no split-off energy is given.", "Spins at the valence edge: the band's two branches lie within 1 meV of each other. Near Γ they have no splitting that is linear in k, or one with a coefficient under 0.05 eV Å. The fit gives about 0.005, which is too small to be resolved here.", "Spins at the conduction edge: the band's two branches lie within 1 meV of each other. Near the zone-boundary point k = (0.5, 0.5, 0) they have no splitting that is linear in k, or one with a coefficient under 0.05 eV Å. The fit gives about 0.011, which is too small to be resolved here."]}, "run_times": {"this_property": ["r²SCAN+SOC single point with band energies (14 atoms, 3×3×3 k-mesh, with a search for the band edges over many further k-points): 47 s on 16 vCPUs (Intel Xeon)."]}}